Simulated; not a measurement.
{"material": "amorphous SiO₂/largely crystalline HfO₂ with an oxide layer of 75% Po and 25% Dy", "family": "dipole layers between amorphous silica and largely crystalline hafnia", "design": {"dopant": "Dy", "codopant": "Po", "share": 75}, "added_cations_1e14_per_cm2": {"Dy": 1.81, "Po": 5.44}, "method": "Learned potentials made this structure. NEP89 quenched the two films, and PET-MAD relaxed them, and then, with every mass set to 25 u, melted the middle of the stack at 5000 K, held it at 3200 K for 4.5 ps, cooled it to 1400 K in 9 ps and then to 100 K, and relaxed it. r²SCAN in our DFT code at 500 eV (PAW, Γ point, dipole correction) then relaxed it for up to 12 steps, towards 0.12 eV/Å. Atoms tagged 0 stayed where the potentials put them, and those tagged 2 moved as one body. The undoped stacks' and crystalline oxides' values were calculated beforehand in our DFT code, with the same PAW files. A threshold shift is the vacuum step of a blank, which is the same stack with a layer of HfO₂, less this stack's. The learned potential is poor for open 4f shells, so it melted Y in place of Dy, and only the DFT relaxation tells the two apart. There Dy is trivalent, with its 4f electrons held in the core, so their levels are left out of the gap.", "check_against_measurements": "This method missed its check: for six elements, differences between mean shifts were 0.32 V off, where 0.25 was allowed and predicting no change gives 0.44. That supports a large change's direction, and not its size. The other quantities are unchecked. Measured with Dy alone, in other stacks: about −0.25 V from a 1 nm cap, of which an unknown share reached the interface (Van Elshocht et al., Journal of Vacuum Science and Technology B 27, 209, 2009). No measured shift was compared for Po.", "limits": "There is no silicon channel, gate metal or fixed charge, and the layer was put at the interface by hand. The potentials have no explicit long-range electrostatics. PET-MAD's energies favour large dipoles more than r²SCAN's do, so it probably exaggerates differences between layers. The slab's free faces can set its gap. The melt's height is fixed by an assumed volume for each oxide, which the added thickness mostly repeats.", "note": "This is one small glass. Its step scatters from glass to glass by 0.6 to 1.2 V, depending on the layer, so only the mean of many is a prediction. A state's shares are as our DFT code divides it among the atoms, and another division would give other shares.", "caution": "Some of these results are doubtful; see the notes after them.", "zero_of_the_shifts": "The blank only adds HfO₂ to HfO₂, which should shift nothing, yet its vacuum step lies 0.26 ± 0.05 V from that of the stack with no layer, for an unknown cause. So the zero of these shifts is unsure by about that much, and those from the blank were mostly more negative than the measured ones.", "threshold_shift_of_all_cells_V": {"mean": -0.756, "standard_error": 0.068, "cells": 127, "mean_from_the_stack_with_no_layer": -0.495}, "r2SCAN": {"vacuum_step_hafnia_less_silica_eV": -2.205, "slab_gap_eV": 3.384, "highest_filled_state_shares": {"O": 0.95, "Si": 0.01, "Hf": 0.01, "Dy": 0.02, "Po": 0.01}, "lowest_empty_state_shares": {"O": 0.46, "Si": 0.01, "Hf": 0.04, "Dy": 0.01, "Po": 0.48}, "threshold_shift_V": 1.034, "largest_force_left_eV_per_angstrom": 0.684, "dopants": {"Dy": {"effective_coordination_number": 4.55, "oxygen_bond_angstrom": 2.235, "share_of_its_oxygens_on_Si": 0.3, "share_of_its_oxygens_on_Hf": 0.8}, "Po": {"effective_coordination_number": 4.16, "oxygen_bond_angstrom": 2.12, "share_of_its_oxygens_on_Si": 0.36, "share_of_its_oxygens_on_Hf": 0.68}}, "Si_O_Si_bridges": 41, "oxygens_on_one_Si": 15, "O_O_bonds": 0}, "structure_from_the_learned_potentials": {"cell_angstrom": [10.5, 10.5, 29.0], "elements": "O O O O O Si Si O O O O O O O Si O O Si O O O Si Si Si Si O O Si O O O Si O Si O O O O O O O Si O O O Si O Si O O Si Si O O Si O Si O O Si Si O O O Si O Si O O Si O Si Hf Hf Hf Hf Hf O O O O Hf O O Hf O Hf Hf Hf O O O O Hf O Hf O O O O O O O O O O O O O O O Hf Hf O Hf O Hf O O O Hf O Hf O O O O Hf O Hf O Hf Hf Hf O O O O O O O O O Hf O O Dy O O O O O O Po Po O O O Po O Dy Po Po O O Po O", "tags": "11101111001111100001111010001011000001101101100001000001001011000110000121212121212221212211122211122221221121121221221211112211111121221221221111111111111111111111111", "positions_angstrom": [[0.731, 8.028, 14.25], [1.982, 7.471, 10.108], [1.667, 1.58, 11.344], [6.349, 4.383, 5.555], [7.087, 8.977, 9.036], [5.42, 4.977, 16.714], [2.616, 6.152, 10.781], [4.19, 6.507, 10.799], [3.03, 7.819, 5.907], [0.044, 4.913, 8.285], [0.442, 0.522, 9.321], [7.993, 10.371, 11.532], [7.459, 3.082, 11.508], [5.423, 4.317, 10.203], [1.757, 3.026, 15.093], [4.617, 9.996, 6.075], [5.6, 1.878, 5.561], [1.66, 4.864, 8.342], [2.139, 3.711, 7.309], [6.827, 9.077, 13.848], [5.946, 8.966, 11.076], [5.85, 3.132, 11.232], [2.435, 8.73, 9.202], [7.954, 4.515, 5.819], [5.672, 5.882, 10.508], [3.749, 8.804, 8.256], [10.024, 2.492, 7.241], [2.183, 3.877, 5.688], [5.286, 1.948, 10.285], [4.959, 3.397, 7.634], [10.309, 0.232, 13.033], [8.977, 3.492, 11.175], [3.728, 3.622, 5.258], [8.817, 10.15, 5.955], [9.662, 0.844, 5.223], [1.021, 2.878, 5.093], [1.15, 9.013, 8.254], [2.636, 4.293, 14.587], [6.358, 6.52, 9.185], [2.187, 6.271, 7.746], [2.24, 4.841, 9.859], [1.929, 0.869, 9.901], [5.723, 0.973, 8.034], [9.379, 8.895, 9.923], [2.647, 9.94, 10.256], [6.803, 7.678, 8.106], [1.872, 5.429, 5.28], [10.202, 9.527, 8.738], [5.679, 7.827, 6.937], [1.391, 6.856, 16.618], [5.149, 3.364, 6.007], [10.038, 2.383, 5.613], [9.385, 9.998, 7.456], [8.171, 4.303, 7.434], [5.798, 0.552, 6.452], [3.091, 1.678, 8.979], [9.48, 3.697, 8.183], [8.848, 3.365, 5.073], [9.256, 5.072, 11.348], [4.233, 8.568, 6.742], [7.732, 9.018, 10.583], [9.206, 3.102, 9.632], [7.244, 10.468, 6.072], [8.555, 5.945, 5.302], [9.135, 7.288, 6.022], [5.388, 3.294, 12.804], [4.708, 2.067, 8.74], [8.223, 7.359, 7.381], [0.26, 7.228, 6.2], [1.817, 6.752, 6.235], [8.934, 8.699, 5.22], [0.578, 1.595, 12.547], [0.992, 1.359, 23.491], [5.636, 4.558, 19.918], [3.586, 3.109, 22.406], [2.546, 6.559, 18.236], [8.834, 6.609, 22.383], [3.921, 3.162, 20.145], [2.47, 4.858, 22.11], [8.092, 3.979, 14.666], [7.715, 4.86, 22.098], [6.516, 4.95, 13.747], [4.957, 3.113, 23.879], [7.399, 10.103, 23.916], [6.251, 1.358, 23.502], [6.569, 6.235, 19.382], [3.587, 6.611, 22.403], [10.144, 1.285, 19.616], [8.832, 10.109, 22.382], [2.143, 3.107, 23.927], [8.834, 9.432, 15.264], [3.904, 6.613, 20.136], [6.6, 2.909, 20.175], [6.252, 4.859, 23.499], [10.201, 3.109, 23.858], [0.996, 4.856, 23.493], [2.891, 2.153, 15.934], [9.081, 6.862, 16.128], [1.536, 1.754, 18.725], [4.996, 1.365, 21.921], [4.997, 8.359, 21.919], [7.4, 6.609, 23.914], [2.142, 6.609, 23.92], [3.93, 10.077, 20.266], [7.716, 8.358, 22.095], [10.244, 1.362, 21.901], [9.075, 6.649, 20.161], [9.609, 3.184, 20.181], [10.244, 8.363, 21.903], [0.222, 5.461, 14.212], [9.908, 2.654, 12.172], [6.253, 8.356, 23.498], [10.27, 8.5, 19.841], [7.4, 3.11, 23.916], [0.995, 8.36, 23.49], [9.333, 5.09, 17.95], [3.585, 10.112, 22.402], [4.956, 10.112, 23.874], [5.711, 6.687, 14.472], [2.141, 10.11, 23.923], [2.475, 10.314, 18.389], [3.496, 8.47, 18.24], [5.343, 1.369, 19.858], [4.065, 5.829, 17.08], [10.202, 6.61, 23.857], [4.956, 6.611, 23.879], [6.38, 10.442, 19.08], [8.089, 6.765, 18.11], [4.054, 1.229, 18.228], [9.494, 4.808, 15.71], [1.36, 9.728, 16.91], [10.359, 5.008, 19.683], [8.833, 3.11, 22.383], [0.081, 8.444, 16.074], [2.468, 1.361, 22.108], [10.244, 4.857, 21.905], [6.934, 8.29, 17.154], [2.471, 8.363, 22.11], [4.994, 4.864, 21.92], [8.228, 6.376, 13.81], [10.2, 10.115, 23.856], [7.715, 1.358, 22.105], [6.571, 0.982, 15.593], [7.293, 7.615, 15.265], [5.355, 4.118, 15.34], [9.053, 10.138, 20.336], [4.928, 1.957, 14.684], [1.377, 2.107, 13.841], [6.383, 5.79, 11.937], [6.863, 5.763, 16.665], [1.696, 4.718, 18.881], [9.427, 8.428, 18.047], [1.074, 6.998, 19.564], [2.968, 3.067, 18.075], [5.023, 8.915, 12.799], [1.068, 10.034, 19.744], [5.404, 3.924, 17.986], [0.505, 3.477, 16.017], [2.086, 6.302, 14.358], [4.714, 0.327, 13.22], [7.606, 10.487, 17.214], [9.62, 6.784, 12.385], [5.098, 8.349, 19.631], [1.954, 5.999, 12.239], [8.02, 7.692, 11.521], [8.248, 0.248, 13.561], [9.169, 1.174, 18.007]]}, "structure_after_r2SCAN": {"cell_angstrom": [10.5, 10.5, 29.0], "elements": "O O O O O Si Si O O O O O O O Si O O Si O O O Si Si Si Si O O Si O O O Si O Si O O O O O O O Si O O O Si O Si O O Si Si O O Si O Si O O Si Si O O O Si O Si O O Si O Si Hf Hf Hf Hf Hf O O O O Hf O O Hf O Hf Hf Hf O O O O Hf O Hf O O O O O O O O O O O O O O O Hf Hf O Hf O Hf O O O Hf O Hf O O O O Hf O Hf O Hf Hf Hf O O O O O O O O O Hf O O Dy O O O O O O Po Po O O O Po O Dy Po Po O O Po O", "tags": "11101111001111100001111010001011000001101101100001000001001011000110000121212121212221212211122211122221221121121221221211112211111121221221221111111111111111111111111", "positions_angstrom": [[0.731, 8.246, 13.741], [1.948, 7.51, 10.148], [1.65, 1.777, 11.19], [6.349, 4.383, 5.555], [7.08, 8.983, 9.014], [5.51, 5.581, 16.325], [2.684, 6.177, 10.705], [4.23, 6.658, 10.58], [3.03, 7.819, 5.907], [0.044, 4.913, 8.285], [0.413, 0.512, 9.324], [8.205, 10.635, 11.318], [7.397, 3.169, 11.454], [5.299, 4.354, 10.143], [1.535, 3.287, 15.064], [4.617, 9.996, 6.075], [5.6, 1.878, 5.561], [1.66, 4.864, 8.342], [2.139, 3.711, 7.309], [6.668, 9.574, 13.677], [5.945, 9.521, 10.969], [5.778, 3.199, 11.172], [2.433, 8.754, 9.207], [7.954, 4.515, 5.819], [5.648, 5.907, 10.358], [3.749, 8.804, 8.256], [10.024, 2.492, 7.241], [2.183, 3.877, 5.688], [5.237, 1.985, 10.265], [4.959, 3.397, 7.634], [10.402, 0.679, 13.096], [8.894, 3.655, 11.078], [3.728, 3.622, 5.258], [8.817, 10.15, 5.955], [9.662, 0.844, 5.223], [1.021, 2.878, 5.093], [1.15, 9.013, 8.254], [2.46, 4.658, 15.167], [6.424, 6.453, 9.079], [2.187, 6.271, 7.746], [2.277, 4.848, 9.836], [1.91, 0.906, 9.841], [5.723, 0.973, 8.034], [9.384, 8.826, 9.912], [2.63, 9.984, 10.261], [6.803, 7.678, 8.106], [1.872, 5.429, 5.28], [10.202, 9.527, 8.738], [5.679, 7.827, 6.937], [1.498, 7.488, 16.261], [5.149, 3.364, 6.007], [10.038, 2.383, 5.613], [9.385, 9.998, 7.456], [8.171, 4.303, 7.434], [5.798, 0.552, 6.452], [3.078, 1.657, 8.894], [9.48, 3.697, 8.183], [8.848, 3.365, 5.073], [9.102, 5.258, 11.087], [4.233, 8.568, 6.742], [7.694, 9.235, 10.541], [9.166, 3.082, 9.609], [7.244, 10.468, 6.072], [8.555, 5.945, 5.302], [9.135, 7.288, 6.022], [5.318, 3.461, 12.725], [4.687, 2.064, 8.701], [8.223, 7.359, 7.381], [0.26, 7.228, 6.2], [1.817, 6.752, 6.235], [8.934, 8.699, 5.22], [0.652, 1.972, 12.442], [1.234, 2.027, 22.994], [5.916, 5.18, 19.5], [3.828, 3.777, 21.909], [2.745, 7.298, 17.843], [9.076, 7.277, 21.886], [4.136, 3.8, 19.682], [2.712, 5.526, 21.614], [7.974, 4.124, 14.392], [7.957, 5.528, 21.601], [6.483, 5.184, 13.546], [5.199, 3.781, 23.383], [7.641, 10.772, 23.419], [6.493, 2.026, 23.005], [6.747, 6.88, 18.943], [3.829, 7.279, 21.906], [10.348, 1.938, 19.118], [9.074, 10.777, 21.885], [2.385, 3.775, 23.43], [8.828, 9.832, 14.819], [4.046, 7.341, 19.632], [6.841, 3.502, 19.666], [6.493, 5.527, 23.003], [10.443, 3.777, 23.361], [1.238, 5.525, 22.996], [2.56, 2.264, 15.913], [9.178, 7.378, 15.737], [1.775, 2.474, 18.43], [5.238, 2.033, 21.424], [5.239, 9.027, 21.422], [7.642, 7.277, 23.417], [2.384, 7.278, 23.423], [4.175, 10.786, 19.812], [7.958, 9.026, 21.598], [10.485, 2.03, 21.404], [9.273, 7.295, 19.669], [9.825, 3.836, 19.708], [10.486, 9.031, 21.406], [0.207, 5.704, 13.964], [9.894, 2.958, 12.122], [6.495, 9.025, 23.001], [10.468, 9.169, 19.324], [7.641, 3.778, 23.419], [1.237, 9.028, 22.994], [9.457, 5.644, 17.547], [3.826, 10.78, 21.906], [5.197, 10.78, 23.378], [5.723, 7.031, 14.162], [2.383, 10.778, 23.427], [2.529, 11.134, 17.469], [3.588, 9.28, 17.701], [5.534, 1.979, 19.341], [4.265, 6.571, 16.686], [10.444, 7.278, 23.36], [5.198, 7.279, 23.382], [6.577, 10.97, 18.656], [8.267, 7.351, 17.703], [4.348, 1.898, 17.658], [9.298, 5.174, 15.36], [1.394, 10.323, 16.132], [10.578, 5.652, 19.212], [9.075, 3.778, 21.886], [0.149, 8.911, 15.514], [2.71, 2.03, 21.611], [10.486, 5.526, 21.408], [6.975, 8.74, 16.737], [2.713, 9.031, 21.613], [5.236, 5.532, 21.423], [8.293, 6.493, 13.647], [10.442, 10.783, 23.36], [7.957, 2.027, 21.608], [6.708, 1.416, 15.271], [7.319, 8.026, 14.865], [5.244, 4.533, 15.107], [9.295, 10.786, 19.849], [4.881, 2.258, 14.629], [1.575, 2.696, 13.55], [6.449, 5.896, 11.723], [7.063, 6.155, 16.207], [1.923, 5.373, 18.374], [9.509, 9.079, 17.565], [1.24, 7.613, 19.144], [3.168, 3.769, 17.706], [4.938, 9.353, 12.618], [1.242, 10.638, 18.914], [5.493, 4.6, 17.633], [0.089, 3.632, 15.692], [2.06, 6.527, 14.196], [4.473, 0.682, 13.203], [7.844, 10.921, 16.836], [9.571, 6.962, 12.1], [5.217, 9.111, 19.09], [2.212, 5.88, 12.201], [7.892, 8.04, 11.684], [8.286, 0.721, 13.289], [9.371, 1.745, 17.523]]}, "notes_on_the_results": {"known_limit": "Where our DFT code holds a lanthanide's 4f shell in the core, it uses pslibrary's PAW files with an added f projector. That projector was set by agreement with VASP, so a repeat in VASP isn't wholly independent. "}, "run_times": ["melt and quench of 2 cells with the learned potential PET-MAD, 64 runs (167 atoms): 2,096 to 4,806 s each on 4 vCPUs (AMD EPYC, Intel Xeon).", "r²SCAN relaxation in our DFT code, 128 runs (167 atoms): 538 to 2,374 s each on 16 vCPUs (AMD EPYC, Intel Xeon).", "HSE06 single point in our DFT code, 4 runs (167 atoms): 766 to 1,958 s each on 16 vCPUs (AMD EPYC, Intel Xeon)."]}